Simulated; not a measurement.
{"formula": "BaCaAuSb", "space_group": "F-43m", "property": "band gap", "method": {"name": "HSE06, without phonons or spin–orbit coupling, but for the values that name the coupling", "program": "dft", "known_error": "In our tests on 27 semiconductors to which it gave under 1 eV, HSE06 missed the measured gap by 0.2 eV on average."}, "notes": ["HSE06's band edges were sought on its k-mesh, at points where the ground state's bands lie at or near their edges, and where its own levels pointed to a narrower gap. So a place that symmetry doesn't fix is usually taken from those bands, and is only rough.", "The change that spin–orbit coupling makes to the gap is from HSE06 made self-consistent with it.", "In our tests on 16 gaps under 4 eV, HSE06 with the coupling was 0.2 eV narrower than measured on average, and it can be 1 eV narrower in an ionic crystal.", "Coordinates of k are in the reciprocal axes of the conventional cell."], "structure": {"cell": {"a": 7.86}, "sites": [["Ba", "4a", 0, 0, 0], ["Ca", "4b", 0.5, 0.5, 0.5], ["Au", "4c", 0.25, 0.25, 0.25], ["Sb", "4d", 0.75, 0.75, 0.75]], "relaxed_in": "r²SCAN+rVV10", "starting_structure": "a calculated one from the Alexandria database"}, "values": {"band_gap_eV": 0.8, "gap_type": "indirect", "valence_top_at": "L", "conduction_bottom_at": "near k = (0.4, 0, 0)", "least_direct_gap_eV": 1.27, "least_direct_gap_at": "L", "band_gap_with_spin_orbit_eV": 0.75, "least_direct_gap_with_spin_orbit_eV": 0.98}, "ground_state": {"method": "r²SCAN+rVV10", "program": "dft", "energy_above_hull_meV_per_atom": 87, "band_gap_eV": 0.74, "band_gap_with_spin_orbit_eV": 0.69, "magnetic_order": "none"}, "run_times": {"this_property": ["HSE06 single point with band energies, 2 runs (4 atoms): 8 s (3×3×3 k-mesh, bands at 2 k-points) and 17 s (5×5×5 k-mesh, bands at 4 k-points) on 16 vCPUs (AMD EPYC).", "HSE06+SOC single point with band energies (4 atoms, 3×3×3 k-mesh, bands at 2 k-points): 29 s on 16 vCPUs (AMD EPYC).", "Together these used 14 vCPU-minutes."]}}